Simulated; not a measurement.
{"formula": "C8H14N2O7S2", "space_group": "P2/c", "property": "spin–orbit splittings at the band edges", "method": {"name": "r²SCAN with spin–orbit coupling", "program": "dft", "known_error": "In our tests on 11 semiconductors with no atom heavier than tellurium, r²SCAN's split-off energies were typically 5% under the measured ones (in Carrier and Wei, arXiv:cond-mat/0403409), while its gaps are usually too narrow, and its spin splittings have had only one test against measurement (Sakano et al., arXiv:1205.3005)."}, "notes": ["The bands, and so the gap, were made self-consistent with spin–orbit coupling, with no atom moved.", "The crystal has an inversion, which with time reversal keeps every level twofold, so no band's spins are split.", "Coordinates of k are in the reciprocal axes of the conventional cell.", "The remaining notes are on the crystal's structure and ground state.", "In a crystal of molecules, the gap in r²SCAN+rVV10 was typically 35 to 45% narrower than by G₀W₀ in our tests."], "structure": {"cell": {"a": 8.293, "b": 5.356, "c": 14.816, "beta": 91.36}, "sites": [["C", "4g", 0.1898, 0.0984, 0.4806], ["C", "4g", 0.2803, 0.4487, 0.4034], ["C", "4g", 0.4174, 0.384, 0.8771], ["C", "4g", 0.424, 0.2626, 0.2232], ["H", "4g", 0.0528, 0.3472, 0.7955], ["H", "4g", 0.1034, 0.213, 0.5162], ["H", "4g", 0.1125, -0.0176, 0.2093], ["H", "4g", 0.1324, 0.0141, 0.4211], ["H", "4g", 0.2419, -0.0421, 0.5255], ["H", "4g", 0.3805, 0.2749, 0.8179], ["H", "4g", 0.4368, 0.251, 0.9326], ["O", "2e", 0, 0.7602, 0.25], ["O", "4g", 0.1401, 0.502, 0.8848], ["O", "4g", 0.1799, 0.125, 0.1898], ["O", "4g", 0.3231, 0.2519, 0.4526], ["N", "4g", 0.3159, 0.1021, 0.2441], ["S", "4g", 0.3866, 0.4758, 0.1349]], "relaxed_in": "r²SCAN+rVV10", "starting_structure": "a measured one from the Crystallography Open Database"}, "values": {"r²SCAN_gap_without_the_coupling_eV": 3.91, "r²SCAN_gap_with_the_coupling_eV": 3.91, "valence_top_at": "near k = (0.42, 0.5, 0.33)", "conduction_bottom_at": "near k = (0.24, 0.5, −0.49)", "valence_spin_splitting_meV": 0, "valence_spin_splitting_coefficient_α_eV_Å": 0, "conduction_spin_splitting_meV": 0, "conduction_spin_splitting_coefficient_α_eV_Å": 0}, "ground_state": {"method": "r²SCAN+rVV10", "program": "dft", "energy_above_hull_meV_per_atom": 315, "magnetic_order": "none"}, "notes_on_the_results": {"notes": ["Without the coupling, neither edge is a threefold level that lies clear of the other bands, so no split-off energy is given.", "The remaining notes are on the crystal's structure and ground state.", "Its volume ends 7% smaller than in the measured structure from which it began. The calculation leaves out thermal and zero-point expansion."]}, "run_times": {"this_property": ["r²SCAN single point, 2 runs (66 atoms): 7 s (18 k-points) and 9 s (60 k-points) on 16 vCPUs (AMD EPYC).", "r²SCAN single point with band energies, 2 runs (66 atoms, 18 k-points): 14 s (bands at 19 k-points) and 33 s (bands at 43 k-points) on 16 vCPUs (Intel Xeon).", "r²SCAN+SOC single point with band energies (66 atoms, 18 k-points, with a search for the band edges over many further k-points): 25 s on 16 vCPUs (AMD EPYC).", "Together these used 23 vCPU-minutes."]}}